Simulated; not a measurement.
{"formula": "Bi2Ge3Te6", "space_group": "R3m", "property": "Seebeck coefficient against doping and temperature", "of": {"carriers": "holes"}, "method": {"name": "Boltzmann equation at a constant relaxation time, on r²SCAN's bands with spin–orbit coupling and without rVV10", "program": "The DFT code and BoltzTraP2 26.3.1", "known_error": "In our tests on six undoped semimetals at 300 K, it had the wrong sign in four, and missed the measured coefficients by 9 to 177 μV/K. In later tests with the DFT code on ScAs and WSi₂, whose bands overlap by over 1 eV, it had the right signs, and missed their small coefficients by up to 7 μV/K. In our tests on 18 doped crystals with gaps under 1 eV in r²SCAN, it missed 76 measured coefficients by 24 μV/K in the median, and nine in ten by under 100. Our checks add no k-points between the lines that a note describes, so a value can occasionally be off by several times what they show, above all where many bands cross near an edge, as in a supercell."}, "notes": ["Each mass is that of one parabolic band with as many holes and the same conductivity or Seebeck coefficient. Those are of the holes alone, and count the undoped crystal's own among them.", "The values without an axis are for grains of all orientations side by side.", "While one sign of carrier conducts, the coefficient depends on how the relaxation time changes with energy, and not on its length. The second set of values has scattering in proportion to the density of states, which in doped crystals missed measurements by more, nearly always falling short, and sometimes had the wrong sign. Among undoped semimetals it had the measured sign in CoSi, NbP, NbAs, TaAs and ScAs, but on r²SCAN's bands not in Fe₂VAl.", "Doping only moves the Fermi level in the static crystal's bands, which is crude at 10²¹ per cm³. Phonon drag and polarons are left out, and whether the crystal can be so doped or so heated isn't calculated.", "The remaining notes are on the crystal's structure and ground state.", "A real form can lie above another if it is made at high pressure or temperature. DFT can also misrank two forms, as r²SCAN puts rutile above anatase, and hcp Co above bcc."], "caution": "Some of these results are doubtful; see the notes after them.", "structure": {"cell": {"a": 4.242, "c": 64.66}, "sites": [["Bi", "3a", 0, 0, 0], ["Bi", "3a", 0, 0, 0.2679], ["Ge", "3a", 0, 0, 0.4504], ["Ge", "3a", 0, 0, 0.5398], ["Ge", "3a", 0, 0, 0.7281], ["Te", "3a", 0, 0, 0.0831], ["Te", "3a", 0, 0, 0.185], ["Te", "3a", 0, 0, 0.3615], ["Te", "3a", 0, 0, 0.6343], ["Te", "3a", 0, 0, 0.8051], ["Te", "3a", 0, 0, 0.9067]], "relaxed_in": "r²SCAN+rVV10", "starting_structure": "a calculated one from the Materials Project"}, "values": {"net_doping_per_cm3": [1e+18, 1e+19, 1e+20, 1e+21], "seebeck_coefficient_microvolt_per_K": {"300 K": [-8, 0, 50, 9], "600 K": [-20, -17, 13, 28], "900 K": [-20, -19, -3, 45]}, "seebeck_coefficient_with_scattering_by_density_of_states_microvolt_per_K": {"300 K": [11, 11, 11, 0], "600 K": [21, 21, 22, 5], "900 K": [28, 28, 28, 10]}, "seebeck_coefficient_by_axis_microvolt_per_K": {"a": {"300 K": [5, 13, 54, 9], "600 K": [-13, -10, 20, 27], "900 K": [-15, -14, 2, 43]}, "c": {"300 K": [-58, -51, 27, 8], "600 K": [-51, -49, -22, 35], "900 K": [-43, -42, -29, 59]}}, "conductivity_over_relaxation_time_1e18_per_ohm_m_s": {"300 K": [11, 11, 13, 33], "600 K": [17, 17, 18, 33], "900 K": [23, 23, 23, 34]}, "conductivity_over_relaxation_time_by_axis_1e18_per_ohm_m_s": {"a": {"300 K": [13, 13, 17, 44], "600 K": [21, 21, 22, 44], "900 K": [28, 28, 28, 44]}, "c": {"300 K": [6.5, 6.3, 6.1, 11], "600 K": [9.5, 9.4, 8.9, 12], "900 K": [11, 11, 11, 14]}}, "undoped_seebeck_coefficient_microvolt_per_K": {"300 K": -9, "600 K": -21, "900 K": -20}, "undoped_seebeck_coefficient_with_scattering_by_density_of_states_microvolt_per_K": {"300 K": 11, "600 K": 21, "900 K": 28}, "undoped_seebeck_coefficient_by_axis_microvolt_per_K": {"a": {"300 K": 4, "600 K": -14, "900 K": -16}, "c": {"300 K": -59, "600 K": -52, "900 K": -43}}, "undoped_conductivity_over_relaxation_time_1e18_per_ohm_m_s": {"300 K": 11, "600 K": 17, "900 K": 23}, "undoped_conductivity_over_relaxation_time_by_axis_1e18_per_ohm_m_s": {"a": {"300 K": 13, "600 K": 21, "900 K": 28}, "c": {"300 K": 6.5, "600 K": 9.5, "900 K": 11}}, "undoped_carriers_of_each_sign_per_cm3": {"300 K": 3.9e+19, "600 K": 1.1e+20, "900 K": 2.1e+20}, "fermi_level_below_the_valence_band_top_eV": {"300 K": [0.06, 0.07, 0.11, 0.36], "600 K": [0.07, 0.08, 0.11, 0.35], "900 K": [0.09, 0.1, 0.12, 0.34]}, "conductivity_mass_in_electron_masses": {"300 K": [0.18, 0.19, 0.25, 0.86], "600 K": [0.33, 0.33, 0.36, 0.85], "900 K": [0.47, 0.47, 0.49, 0.86]}, "seebeck_mass_in_electron_masses": {"300 K": [0.6, 0.6, 0.66, 0.3], "600 K": [0.65, 0.65, 0.64, 0.48], "900 K": [0.63, 0.63, 0.62, 0.6]}, "highest_power_factor_over_relaxation_time_1e10_W_per_m_K2_s": {"300 K": 4.5, "600 K": 3.9, "900 K": 6.8}, "doping_at_that_power_factor_per_cm3": {"300 K": 2e+20, "600 K": 4e+20, "900 K": 1e+21}, "seebeck_coefficient_at_that_power_factor_microvolt_per_K": {"300 K": 52, "600 K": 41, "900 K": 45}, "overlap_of_these_bands_eV": 0.09}, "ground_state": {"method": "r²SCAN+rVV10", "program": "dft", "energy_above_hull_meV_per_atom": 58, "magnetic_order": "none"}, "notes_on_the_results": {"notes": ["The undoped crystal's own electrons and holes change the coefficient by 10 μV/K or more up to 10²⁰ per cm³ at 300 K, up to 10²⁰ at 600 K and up to 10²⁰ at 900 K, and the second set's often at heavier doping and lower temperature too. Those values, of which some even have their sign reversed, hang on the overlap, and on giving electrons and holes the same relaxation time. r²SCAN can close a real gap. HSE06 gives these bands no gap.", "The bands have an overlap of 0.09 eV, against an overlap of 0.10 eV without spin–orbit coupling. A narrow gap or an overlap can change much with the method, and these results with it.", "The sums count the calculated bands' states within 1.2 eV of the band edges, with BoltzTraP2's limit on the Fermi function's argument (fd._FD_XMAX) set to 60. For the second set, our script finds the mean squared velocity at each energy in bins of 0.005 meV, on up to eight randomly shifted k-meshes.", "BoltzTraP2 interpolated the bands from 3,271 k-points that symmetry leaves distinct, and misses further points near the edges by about 1 meV. The crystal's lattice planes lie up to 21.6 Å apart, so each k-point near a band edge was put on a line of 16 across the zone, at right angles to those planes. As a check, the sums were repeated with lines of half as many, and with a Fourier series that is smoother from one line to the next, and on a coarser mesh of the interpolated bands, each time with other random shifts. That changes the given tables of Seebeck coefficients and conductivities by 3% or less, with a coefficient's size taken as at least 86 μV/K and at most 500.", "If the real crystal has a gap, even HSE06 may leave it too narrow or closed, since the structure was relaxed without one, which can move the bonds that set it.", "The undoped values hang on the overlap, and the coefficient above all on the assumption that electrons and holes have the same relaxation time. At 300, 600 and 900 K the two sets disagree even in its sign, so the bands alone don't settle it.", "The highest power factor is sought among the dopings of 10¹⁷ to 10²¹ per cm³ that give the coefficient the carriers' own sign, and leave the Fermi level within 0.5 eV of the overlap. At 900 K it is still rising at one of those limits. At 300, 600 and 900 K its coefficient is under 100 μV/K in size, so the carriers' own conduction of heat would leave a poor thermoelectric.", "The remaining notes are on the crystal's structure and ground state.", "Another structure of this formula, one built by analogy with a form of Ge₃As₂Te₆, in space group R-3m, lies 15 meV per atom below the crystal.", "The ground state's bands, in r²SCAN+rVV10, touch or overlap only slightly, and that functional can close a real gap."]}, "run_times": {"this_property": ["r²SCAN single point, 2 runs (11 atoms): 6 s (49 k-points) and 34 s (361 k-points) on 4 vCPUs (AMD EPYC).", "r²SCAN single point with band energies, 2 runs (11 atoms, 169 k-points): 16 s (bands at 83 k-points) and 46 s (bands at 267 k-points) on 16 vCPUs (AMD EPYC).", "r²SCAN single point with band energies, 2 runs (11 atoms, 169 k-points): 23 s (bands at 17 k-points) and 23 s (bands at 15 k-points) on 4 vCPUs (AMD EPYC).", "r²SCAN+SOC single point with band energies, 17 runs (11 atoms, 196 k-points): from 45 s (bands at 21 k-points) to 16 min (bands at 230 k-points) on 16 vCPUs, summing to 70 min.", "BoltzTraP2, band interpolation and Boltzmann transport, 3 runs (11 atoms, 20 bands): from 83 s (1,643 irreducible k-points) to 3.4 min (3,271 irreducible k-points) on 4 vCPUs (AMD EPYC), summing to 8.0 min.", "BoltzTraP2, band interpolation and Boltzmann transport (11 atoms, 20 bands, 3,271 irreducible k-points): 3.7 min on 16 vCPUs (AMD EPYC).", "Together these used 21 vCPU-hours."]}}